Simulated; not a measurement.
{"formula": "Ba3NiSn2O9", "space_group": "P-3m1", "property": "orbital make-up of the electronic states", "method": {"name": "r²SCAN+U (U = 2.4 eV on Ni), with Löwdin's projections of the states", "program": "our DFT code", "known_error": "In our tests on eleven compounds of Cr to Ni, VASP's U, which acts on other orbitals than our DFT code's, gave the d states 1 to 9 points more of the valence edge, in one made the lowest empty state another band's, and moved the d states' centre up by up to 0.4 eV and the anion's p down by up to 0.6 in the five where those were compared, while another choice of orbitals often changes a share by 10 to 60% of itself."}, "notes": ["Our DFT code projects the states on free atoms' orbitals, made orthogonal by Löwdin's method, and our own script averages over energy, so counts and shares are approximate.", "A shell's centre is the mean energy of the middle 80% of its filled states, over all its element's atoms, and its marks are the means around their 10% and 90% points. Its count includes its share of the bonds, so a formally empty shell has one too.", "What a shell has below the lowest energy that is counted, as in the 2s bands of N, O and F, is left out, so its count can be short.", "Energies are from the Fermi level, and states are counted down to −12 eV, or −17 for Ba 5p and Sn 5s. A shell may have gaps between its marks, so its centre is a mean and needn't be a level. Weight in a distant band can pull a mark far out, and the centre too.", "The U lowers the filled states of the shell that it acts on and raises the empty ones, so these figures depend on its size.", "Densities of states are of both spins, and are converged to about 5%, except beside narrow peaks and in dips. Those at the Fermi level are averaged over about 0.1 eV, so beside a steep edge they take in its tail.", "The rest of the states lies in shells that aren't named, such as most elements' outer s, or in no orbital, as between the atoms. Most metals' empty p shells aren't projected on, so their neighbours' counts and shares take in part of that weight.", "The empty d shell of Ba is projected on for the shares, and not for the counts.", "The d shell of Ba is wide enough to take in part of the neighbours' states, so its weight at the Fermi level can be too high.", "These states are calculated without spin–orbit coupling, which would split Ba 5p and Sn 5p.", "The remaining notes are on the crystal's structure and ground state.", "r²SCAN+U can choose the wrong magnetic order, or give one to a crystal that really has none."], "caution": "The crystal's structure or ground state is in some doubt; see the notes after the results.", "structure": {"cell": {"a": 5.756, "c": 7.06}, "sites": [["Ba", "1a", 0, 0, 0], ["Ba", "2d", "1/3", "2/3", 0.3411], ["Ni", "1b", 0, 0, 0.5], ["Sn", "2d", "1/3", "2/3", 0.8296], ["O", "3e", 0.5, 0, 0], ["O", "6i", 0.1632, 0.8368, 0.6621]], "relaxed_in": "r²SCAN+U (U = 2.4 eV on Ni)", "starting_structure": "a calculated one from the Alexandria database"}, "values": {"filled_shells": {"Ba 5p": {"electrons_per_atom": 5.9, "centre_eV": -10.04, "lower_mark_eV": -10.4, "upper_mark_eV": -8.6}, "Ni 3d": {"electrons_per_atom": 8.0, "centre_eV": -3.39, "lower_mark_eV": -4.8, "upper_mark_eV": -0.9}, "Sn 5s": {"electrons_per_atom": 0.6, "centre_eV": -6.75, "lower_mark_eV": -7.9, "upper_mark_eV": -4.2}, "Sn 5p": {"electrons_per_atom": 0.9, "centre_eV": -4.0, "lower_mark_eV": -7.0, "upper_mark_eV": -1.5}, "O 2p": {"electrons_per_atom": 5.1, "centre_eV": -1.82, "lower_mark_eV": -5.0, "upper_mark_eV": -0.4}}, "states_at_the_fermi_level_per_eV_per_atom": 0.34, "mean_states_per_eV_per_atom_in_ranges_from_the_fermi_level": {"−1.5 to 0 eV": 1.18, "−0.3 to 0 eV": 0.62, "0 to 0.3 eV": 0.18, "0 to 1.5 eV": 0.089}, "shares_at_the_fermi_level_percent": {"O 2p": 91, "Ni 3d": 4, "Ba 5d": 1, "Sn 5p": 1, "the rest": 2}, "states_at_the_fermi_level_per_eV_per_atom_of_its_element": {"Ba 5d": 0.022, "Ni 3d": 0.22, "Sn 5s": 0.01, "Sn 5p": 0.013, "O 2p": 0.51}}, "ground_state": {"method": "r²SCAN+U", "program": "our DFT code", "energy_above_hull_meV_per_atom": 117, "magnetic_order": "ferrimagnetic"}, "notes_on_the_results": {"notes": ["Within 1.5 eV of the Fermi level the density of states, per eV and atom and averaged over about 0.1 eV, is highest (1.60) at −1.00 eV. It stays above half of that from −2.08 to −0.23 eV, which reaches beyond those 1.5 eV. Within 1.5 eV of the Fermi level it is lowest (0.000) at the upper end of that range.", "The remaining notes are on the crystal's structure and ground state.", "The electrons with a U may settle in several states, and this is the lowest that a search found in this cell.", "The ground state's Fermi level lies about 0.9 eV below a gap of about 1.1 eV, with 2 holes between them for every 15 atoms.", "The crystal comes out as a metal with its U, which suits insulators: a U favours moments, and an order of charges or orbitals that would open a gap can be missed."]}, "run_times": {"this_property": ["Our DFT code, r²SCAN+U single point with density of states, 2 runs (15 atoms, 245 k-points, 1,690-point k-mesh for the density of states, spin-polarised): 58 s each on 16 vCPUs (AMD EPYC).", "Of these, the runs added for the analysis of the shells (methods run: r²SCAN+U) used 15 vCPU-minutes.", "Of these, the runs added for the analysis of the Fermi level (methods run: r²SCAN+U) used 15 vCPU-minutes.", "A calculation may also rest on runs that weren't added for it."]}}